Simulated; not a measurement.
{"formula": "Li3Gd(BO3)2", "space_group": "P2_1/c", "property": "lattice thermal conductivity", "of": {"temperature_K": 300}, "method": {"name": "the phonons' Boltzmann equation with three-phonon, four-phonon and isotope scattering but none by spins, and wave-like tunnelling between branches, on forces from r²SCAN", "program": "The DFT code, phono3py 4.13 and FourPhonon 1.3, with our own scripts for the force constants", "known_error": "In our test of r²SCAN near 300 K on 44 crystals that are bonded in three dimensions, it lay typically 13% above single crystals' measured values and 50% above polycrystals', and one in ten was off by a factor of 2. None of those was a metal or a magnet, or held hydrogen."}, "notes": ["The conductivity is a mean over directions, for the perfect lattice as it is at 0 K, whether or not that survives to this temperature.", "The force constants were fitted to the forces in 70 randomly displaced supercells, with Born charges found by perturbation theory with PBEsol, on the crystal as relaxed in that.", "The forces are those of the antiferromagnetic state that was calculated, at 0 K. Heat that the spins carry is left out, and so is their scattering of phonons. That scattering would lower the lattice's part, above all where the spins are disordered. In our test at 300 K, MnF₂, MnO and MnTe, and NiO and Fe₂O₃ with a U, came out at 0.7 to 1.4 times their measured conductivities, but Cr₂O₃ at 3.4 times.", "The strongest bonds set the cubic forces' share, which says little of a loosely held atom.", "The carriers' medians are weighted by the heat that each mode carries, and that of the free path needn't be the product of the other two. These medians follow whichever modes still carry the heat, so more scattering can raise them.", "Branches are counted from the lowest at each wavevector.", "The phonons' mesh has 105 wavevectors, and a listed mode's share of the heat is that of all its equivalent wavevectors together. The modes nearest Γ also stand for the longer waves that the mesh misses, so their shares, and those of the lowest frequencies, depend on the mesh.", "Tunnelling between branches is in the conductivity, and is left out of the shares of the heat and of the medians.", "The heat capacity and the diffusivity too are the vibrations' alone.", "Wavevectors q are in the reciprocal axes of the conventional cell.", "The remaining notes are on the crystal's structure and ground state.", "The gap in r²SCAN is typically 20 to 30% too narrow, by our tests.", "r²SCAN can choose the wrong magnetic order, or give one to a crystal that really has none."], "caution": "The crystal's structure or ground state is in some doubt; see the notes after the results.", "structure": {"cell": {"a": 8.732, "b": 6.393, "c": 10.071, "beta": 117.01}, "sites": [["Li", "4e", 0.1054, 0.2437, 0.478], ["Li", "4e", 0.2041, 0.5613, 0.1662], ["Li", "4e", 0.3366, 0.7209, 0.5419], ["Gd", "4e", 0.3175, 0.0265, 0.2995], ["B", "4e", 0.0409, 0.6632, 0.8235], ["B", "4e", 0.4482, 0.1702, 0.1066], ["O", "4e", 0.0888, 0.7108, 0.7132], ["O", "4e", 0.1176, 0.2097, 0.6871], ["O", "4e", 0.1643, 0.5598, 0.9484], ["O", "4e", 0.2968, 0.0636, 0.0595], ["O", "4e", 0.4401, 0.6788, 0.2424], ["O", "4e", 0.4905, 0.2163, 0.5125]], "relaxed_in": "r²SCAN", "starting_structure": "a measured one from the Crystallography Open Database"}, "values": {"conductivity_W_per_m_K": 3.2, "conductivity_by_axis_W_per_m_K": {"a": 3.6, "b": 3.2, "c": 2.9}, "principal_conductivities_W_per_m_K": [2.8, 3.2, 3.6], "isotopically_pure_conductivity_W_per_m_K": 3.2, "conductivity_in_100_nm_grains_W_per_m_K": 2.3, "conductivity_by_axis_within_one_100_nm_grain_W_per_m_K": {"a": 2.7, "b": 2.1, "c": 2.2}, "frequency_below_which_heat_is_carried_in_100_nm_grains_cm-1": {"50%": 58, "90%": 175}, "percent_of_heat_by_the_lowest_three_branches_in_100_nm_grains": 72, "lattice_thermal_diffusivity_mm2_per_s": 1.3, "isochoric_heat_capacity_MJ_per_m3_K": 2.56, "heat_carriers": {"median_free_path_nm": 33, "median_speed_km_per_s": 3.0, "median_lifetime_ps": 11, "percent_of_heat_capacity_that_carries_half_the_heat": 0.47}, "frequency_below_which_heat_is_carried_cm-1": {"50%": 50, "90%": 118}, "percent_of_heat_by_frequency_cm-1": {"0 to 25": 4, "25 to 50": 45, "50 to 75": 28, "75 to 100": 9, "100 to 125": 4, "125 to 150": 1, "150 to 175": 1, "175 to 200": 1, "200 to 225": 1, "over 225": 5}, "percent_of_heat_by_branch": {"1": 35, "2": 28, "3": 17, "4": 2, "5": 2, "6": 1, "7 to 144": 14}, "modes_that_carry_the_most_heat": [{"branch": 3, "at": "q = (0, 1/7, 0)", "equivalent_wavevectors": 2, "frequency_cm-1": 39, "speed_km_per_s": 5.0, "lifetime_ps": 29, "percent_of_heat": 5.9}, {"branch": 1, "at": "q = (1/5, 1/7, 0)", "equivalent_wavevectors": 4, "frequency_cm-1": 31, "speed_km_per_s": 2.7, "lifetime_ps": 43, "percent_of_heat": 5.2}, {"branch": 1, "at": "q = (0, 1/7, 0)", "equivalent_wavevectors": 2, "frequency_cm-1": 24, "speed_km_per_s": 3.2, "lifetime_ps": 54, "percent_of_heat": 4.5}, {"branch": 2, "at": "q = (1/5, 0, 0)", "equivalent_wavevectors": 2, "frequency_cm-1": 31, "speed_km_per_s": 3.5, "lifetime_ps": 30, "percent_of_heat": 3.6}, {"branch": 3, "at": "q = (1/5, 0, 0)", "equivalent_wavevectors": 2, "frequency_cm-1": 52, "speed_km_per_s": 5.6, "lifetime_ps": 12, "percent_of_heat": 3.6}, {"branch": 2, "at": "q = (1/5, 1/7, 0)", "equivalent_wavevectors": 4, "frequency_cm-1": 39, "speed_km_per_s": 3.4, "lifetime_ps": 19, "percent_of_heat": 3.6}, {"branch": 1, "at": "q = (1/5, 0, 0)", "equivalent_wavevectors": 2, "frequency_cm-1": 29, "speed_km_per_s": 3.3, "lifetime_ps": 26, "percent_of_heat": 2.8}, {"branch": 1, "at": "q = (0, 1/7, 1/3)", "equivalent_wavevectors": 4, "frequency_cm-1": 46, "speed_km_per_s": 3.0, "lifetime_ps": 16, "percent_of_heat": 2.7}], "heat_capacity_weighted_anharmonic_linewidth_percent_of_frequency": 2.4, "cubic_forces_at_classical_thermal_displacements_percent_of_harmonic": 14, "four_phonon_percent_of_heat_carrying_phonons_scattering": 5, "tunnelling_percent_of_conductivity": 15}, "ground_state": {"method": "r²SCAN", "program": "dft", "energy_above_hull_meV_per_atom": 0, "magnetic_order": "antiferromagnetic", "kind_of_order_is_decided_in_this_method": false}, "notes_on_the_results": {"notes": ["The direction of the lowest principal value lies 7° from the normal to a and b.", "The conductivity would be 5% higher without four-phonon scattering, and unchanged in the relaxation-time approximation.", "Our own correction for the longest sound waves, which phono3py's mesh samples poorly, gives 17% of the conductivity.", "The grains' walls are taken to scatter every phonon. The conductivity in grains includes 0.48 W/(m K) of tunnelling, which was calculated again with the walls' scattering added to the modes' widths. The values by axis within one grain include tunnelling.", "Tunnelling isn't calculated again for the mean values without four-phonon scattering and with one isotope of each element, but is held at 0.48 W/(m K).", "By the fitted force constants, the lowest optical mode at Γ is 74 cm⁻¹, moving the atoms mostly along b, with 69% of its kinetic energy on Gd and 23% on O; and the lowest mode of the waves that double the cell, at q = (0, 0, 1/2), is 58 cm⁻¹, moving the atoms mostly along b, with 61% of its kinetic energy on Gd and 28% on O. A mode can be low because its atoms are heavy, so these shares needn't show which atom is held most loosely.", "A separate calculation of its harmonic spectrum, by frozen waves, found no imaginary mode at its own wavevectors.", "The remaining notes are on the crystal's structure and ground state.", "The magnetic order is undecided, since the lowest states are too close to rank with confidence."]}, "run_times": {"this_property": ["Drawing of randomly displaced supercells: 10 s on 4 vCPUs (AMD EPYC).", "r²SCAN single point, 74 runs (spin-polarised): from 23 s (144 atoms, 2 k-points) to 2.2 min (240 atoms, 4 k-points) on 16 vCPUs, summing to 74 min.", "PBEsol single point, 2 runs (48 atoms, spin-polarised): 28 s (24 k-points) and 44 s (84 k-points) on 16 vCPUs.", "PBEsol relaxation (48 atoms, 24 k-points, spin-polarised, 5 steps): 27 s on 16 vCPUs (AMD EPYC).", "PBEsol single point with band energies, 3 runs (48 atoms, 84 k-points, spin-polarised): from 64 s (bands at 20 k-points) to 96 s (bands at 48 k-points) on 16 vCPUs (AMD EPYC), summing to 4.2 min.", "PBEsol DFPT permittivity and Born charges with their ground state (48 atoms, 24 k-points, further k-points of its own for the field's response, spin-polarised): 97 s on 16 vCPUs (AMD EPYC).", "phono3py and FourPhonon, phonon Boltzmann transport with three-phonon scattering and randomly sampled four-phonon processes, after a fit of force constants to given forces (48 atoms, 105 three-phonon q-points): 26 min on 16 vCPUs (AMD EPYC).", "Together these used 29 vCPU-hours."]}}